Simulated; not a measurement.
{"formula": "NaICl4", "space_group": "C2/c", "property": "Bader charges", "method": {"name": "r²SCAN+rVV10, with Bader's analysis of the density", "program": "our DFT code", "known_error": "In our tests on over 100 crystals, our DFT code's and VASP's mean charges of an element differed by 0.01 e in the median, and by about 0.3 e at most, in perchlorates, where our DFT code's match a calculation with all the electrons."}, "notes": ["Sites are numbered by element in the order of the structure's list, and are given only where an element's atoms differ by 0.05 e or more.", "A Bader charge is not an oxidation state: in a salt it's usually smaller, and in an alloy it also counts how the atoms share the space.", "Our own script averages the atoms' charges, and gives any maximum of the density on a bond between two like atoms of a non-metal or metalloid to those atoms.", "The values leave out spin–orbit coupling.", "The remaining notes are on the crystal's structure and ground state.", "The gap of a halide in r²SCAN+rVV10 is typically 25 to 35% too narrow, by our tests.", "With spin–orbit coupling a gap in r²SCAN+rVV10 is usually too narrow, so it needn't be nearer the real one than the gap without."], "caution": "The crystal's structure or ground state is in some doubt; see the notes after the results.", "values": {"mean_charges_e": {"Na": 0.88, "I": 1.15, "Cl": -0.51}, "charges_of_unlike_sites_e": {"Cl1": -0.56, "Cl2": -0.46}, "mean_basin_volumes_Å3": {"Na": 9.3, "I": 27.2, "Cl": 33.8}}, "structure": {"cell": {"a": 7.676, "b": 14.011, "c": 7.493, "beta": 118.42}, "sites": [["Na", "4e", 0, 0.0673, 0.25], ["I", "4e", 0, 0.5739, 0.25], ["Cl", "8f", 0.2402, 0.0581, 0.6792], ["Cl", "8f", 0.2519, 0.1963, 0.2116]], "relaxed_in": "r²SCAN+rVV10", "starting_structure": "a calculated one from the Open Quantum Materials Database"}, "ground_state": {"method": "r²SCAN+rVV10", "program": "our DFT code", "energy_above_hull_meV_per_atom": 21, "magnetic_order": "none"}, "notes_on_the_results": {"notes": ["The basins leave out 3% of the cell, where the density is under 0.001 electrons per bohr³.", "The remaining notes are on the crystal's structure and ground state.", "The crystal's relaxation moved far from the starting structure.", "Another structure of this formula, one built by analogy with a form of KICl₄, in space group P2_1/c, lies 13 meV per atom below the crystal."]}, "run_times": {"this_property": ["Our DFT code, r²SCAN+rVV10 single point with Bader charges (12 atoms, 5×5×5 k-mesh): 22 s on 16 vCPUs (Intel Xeon)."]}}